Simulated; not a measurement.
{"formula": "Na2Tl2Se3", "space_group": "C2/m", "property": "effective masses", "method": {"name": "r²SCAN+rVV10 without spin–orbit coupling or phonons, as the bare bands' conductivity masses, averaged over each edge's carriers at 300 K", "program": "The DFT code and BoltzTraP2 26.3.1", "known_error": "In our tests against HSE06 with spin–orbit coupling, r²SCAN's mean masses were 8% off for the electrons of 12 semiconductors and 13% off for the holes of nine, which were mostly too light."}, "notes": ["A carrier's mass is the harmonic mean over directions.", "The distance to the next band is the least at one k-point, among the states within 0.1 eV of the edge.", "Coordinates of k are in the reciprocal axes of the conventional cell.", "The remaining notes are on the crystal's structure and ground state.", "Without spin–orbit coupling, a narrow gap in r²SCAN+rVV10 of a compound of Sb, Te, Hg or Tl can be too wide as well as too narrow."], "values": {"electron_mass_mₑ": 0.45, "electron_masses_by_direction_mₑ": {"at 21° from the normal to the ab plane": 0.19, "along b": 1.0, "at 3° from [10−1]": 2.2}, "electron_density_of_states_mass_mₑ": 1.2, "effective_density_of_conduction_states_at_300_K_per_cm3": 3.5e+19, "conduction_bottom_at": "near k = (0.67, 0, −0.38)", "distance_to_the_next_conduction_band_eV": 1.39, "hole_mass_mₑ": 0.6, "hole_masses_by_direction_mₑ": {"at 22° from the normal to the ab plane": 0.25, "along b": 1.4, "along [10−1]": 2.9}, "hole_density_of_states_mass_mₑ": 2.3, "effective_density_of_valence_states_at_300_K_per_cm3": 8.7e+19, "valence_top_at": "near k = (0.69, 0.2, 0.09)", "distance_to_the_next_valence_band_eV": 0.78}, "structure": {"cell": {"a": 14.38, "b": 4.198, "c": 7.338, "beta": 105.79}, "sites": [["Na", "4i", 0.3791, 0, 0.1065], ["Tl", "4i", 0.1495, 0, 0.3296], ["Se", "2a", 0, 0, 0], ["Se", "4i", 0.2199, 0, 0.7273]], "relaxed_in": "r²SCAN+rVV10", "starting_structure": "a calculated one from the Alexandria database"}, "ground_state": {"method": "r²SCAN+rVV10", "program": "dft", "energy_above_hull_meV_per_atom": 72, "magnetic_order": "none"}, "notes_on_the_results": {"notes": ["The valence band comes within 0.02 eV of its top at a point near k = (1, 0.21, 0) too.", "The remaining notes are on the crystal's structure and ground state.", "Another structure of this formula, one built by analogy with a form of Na₂Ga₂Se₃, in space group C2/m too but with its atoms arranged differently, lies 23 meV per atom below the crystal."]}, "run_times": {"this_property": ["r²SCAN+rVV10 single point with band energies, 5 runs (7 atoms, 120 k-points): from 9 s (bands at 258 k-points) to 16 s (bands at 320 k-points) on 16 vCPUs (Intel Xeon), summing to 62 s.", "r²SCAN+rVV10 single point with band energies, 2 runs (7 atoms, 120 k-points): 10 s (bands at 2 k-points) and 12 s (bands at 10 k-points) on 4 vCPUs (Intel Xeon).", "BoltzTraP2, band interpolation and Boltzmann transport (7 atoms, 2 bands, 590 irreducible k-points): 24 s on 4 vCPUs (Intel Xeon).", "Together these used 20 vCPU-minutes."]}}